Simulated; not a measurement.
{"formula": "CrSn4Se8", "space_group": "R-3m", "property": "relaxed structure and formation energy", "method": {"name": "r²SCAN+rVV10", "program": "dft"}, "notes": ["A learned potential took the relaxation's first steps, and DFT finished it. No distortion of lower symmetry was looked for, except any that an order of spins or orbitals brings, so the crystal may be unstable against one.", "The values with spin–orbit coupling rest on a further run, with no atom moved and the spins started along c. All the others leave it out.", "The hull is built from a list of measured and predicted phases of these elements, in the same method. Most of those were relaxed by a learned potential and then loosely by DFT, which in a few left the potential's cell as it was.", "In our tests the cohesive energies of 22 transition metals missed by 0.4 eV per atom on average, and a compound carries its elements' errors in proportion.", "The states at the Fermi level are averaged over about 0.1 eV.", "A label such as Sn1 counts that element's sites, in the structure's order.", "The formation energy is relative to antiferromagnetic bcc Cr, grey Sn and trigonal Se.", "Our list of phases has no other structure of this formula, so none was compared.", "Without a U, r²SCAN+rVV10 can turn an insulating sulfide or selenide with moments into a metal, as r²SCAN did GaV₄S₈ in our tests, though most such metals had no gap in HSE06 either.", "r²SCAN+rVV10 can give a metal moments that are too large, or that the real one lacks, and can choose the wrong order."], "structure": {"cell": {"a": 7.797, "c": 18.627}, "sites": [["Cr", "3a", 0, 0, 0], ["Sn", "3b", 0, 0, 0.5], ["Sn", "9d", 0.5, 0, 0.5], ["Se", "6c", 0, 0, 0.2514], ["Se", "18h", 0.1583, 0.8417, 0.0777]], "relaxed_in": "r²SCAN+rVV10", "before_relaxation": {"source": "a calculated one from the Alexandria database", "space_group": "R-3m", "cell": {"a": 7.899, "c": 18.884}, "sites": [["Cr", "3a", 0, 0, 0], ["Sn", "3b", 0, 0, 0.5], ["Sn", "9d", 0.5, 0, 0.5], ["Se", "6c", 0, 0, 0.2514], ["Se", "18h", 0.1559, 0.8441, 0.077]]}}, "values": {"formation_energy_eV_per_atom": -0.481, "energy_above_hull_meV_per_atom": 45, "cohesive_energy_eV_per_atom": 3.5, "band_gap_eV": 0.0, "states_at_fermi_level_per_eV_per_atom": 0.29, "unenhanced_sommerfeld_coefficient_mJ_per_K2_per_mol_of_atoms": 0.68, "density_g_per_cm3": 5.89, "volume_Å3_per_atom": 25.15, "magnetic_order": "antiferromagnetic", "kind_of_order_is_decided_in_this_method": true, "net_moment_μB_per_formula_unit": 0.0, "formation_energy_with_spin_orbit_eV_per_atom": -0.476, "band_gap_with_spin_orbit_eV": 0.0, "states_at_fermi_level_with_spin_orbit_per_eV_per_atom": 0.29, "dimensions_of_bonding": 3, "is_polar": false, "nearest_neighbours_Å": {"Cr–Se": 2.58, "Sn–Se": 2.75}, "neighbours": {"Cr": "6 Se at 2.58 Å [CrSe₆ octahedron]", "Sn1": "6 Se at 2.89 Å [SnSe₆ octahedron]", "Sn2": "6 Se at 2.75 Å [SnSe₆ octahedron, angles 85 to 95°]", "Se1": "3 Sn at 2.75 Å", "Se2": "1 Cr at 2.58 Å and 3 Sn (2 at 2.75 and 1 at 2.89 Å)"}, "shortest_distances_of_other_pairs_Å": {"Cr–Sn": 3.83, "Sn–Sn": 3.9}, "lowest_mixture_of_other_formulas": [{"formula": "SnSe2", "space_group": "P-3m1", "share_of_atoms": 0.577, "formation_energy_eV_per_atom": -0.443, "structure_is_from": "the Materials Project"}, {"formula": "SnSe", "space_group": "Pnma", "share_of_atoms": 0.231, "formation_energy_eV_per_atom": -0.478, "structure_is_from": "the Materials Project"}, {"formula": "Cr2Se3", "space_group": "R-3", "share_of_atoms": 0.192, "formation_energy_eV_per_atom": -0.834, "structure_is_from": "the Materials Project"}], "energy_above_that_mixture_meV_per_atom": 45}, "notes_on_the_results": {"notes": ["Through its 6 Se, Cr shares edges with 6 Sn, and corners with 6 Sn. Through its 6 Se, Sn1 shares edges with 6 Sn, and corners with 6 Cr. Through its 6 Se, Sn2 shares edges with 2 Cr and 6 Sn."], "on_the_method": {"known_error": "On compounds with a large volume per atom in our tests, it missed measured formation enthalpies by 0.06 eV per atom and volumes by 1.7% on average. Its competing phases and elements may have used any of our builds. Put on one zero, their energies agreed within 0.13 meV per atom in nine of ten, but about one magnetic run in fifty ended in another state."}}, "run_times": {"relaxation_and_ground_state": ["The learned potential PET-OMat, first guess at the structure, which DFT may not use (13 atoms): 16 s on 4 vCPUs (AMD EPYC).", "r²SCAN+rVV10 single point, 2 runs (13 atoms, spin-polarised): 12 s (50 k-points, light settings) and 13 s (3×3×3 k-mesh) on 4 vCPUs (AMD EPYC).", "r²SCAN+rVV10 single point, 10 runs (spin-polarised): from 7 s (13 atoms, 50 k-points, light settings) to 71 s (26 atoms, 150 k-points) on 16 vCPUs (AMD EPYC), summing to 3.3 min.", "r²SCAN+rVV10 relaxation, 2 runs (spin-polarised): 23 s (13 atoms, 5×5×5 k-mesh, 6 steps) and 46 s (26 atoms, 75 k-points, 4 steps) on 16 vCPUs (AMD EPYC).", "r²SCAN+rVV10 relaxation (26 atoms, 75 k-points, spin-polarised, 5 steps): 7.9 min on 32 vCPUs (AMD EPYC).", "r²SCAN+rVV10 single point, 2 runs (26 atoms, 150 k-points, spin-polarised): 3.0 to 3.2 min each on 32 vCPUs (AMD EPYC).", "r²SCAN+rVV10 single point with band energies (26 atoms, 150 k-points, bands at 124 k-points, spin-polarised): 2.7 min on 16 vCPUs (AMD EPYC).", "r²SCAN+rVV10 single point with density of states (26 atoms, 36 k-points, 288-point k-mesh for the density of states, spin-polarised): 64 s on 16 vCPUs (AMD EPYC).", "r²SCAN+rVV10+SOC single point with density of states (26 atoms, 36 k-points, 288-point k-mesh for the density of states): 3.6 min on 16 vCPUs (AMD EPYC).", "Together these used 11 vCPU-hours."]}}